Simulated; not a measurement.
{"formula": "Ba2BiAlS5", "space_group": "Cmc2_1", "property": "Raman spectrum", "method": {"name": "harmonic modes at Γ, from force constants by displacements in r²SCAN+rVV10, and Born charges and Raman tensors by perturbation theory in r²SCAN, with Placzek's formula for a powder's areas at 532 nm and 300 K, off resonance", "program": "The DFT code, with our own scripts for the modes, their symmetries and their areas", "known_error": "In our tests on 40 insulators, half of 110 measured Raman lines were met within 1.4%, and nine in ten within 7%; the line of largest area was the one that is measured strongest in 8 of 10 crystals (whose spectra we took from memory), and no efficiency was set against a measured one."}, "notes": ["Strongest means of largest area. Widths aren't calculated, and a narrow line may stand taller.", "Only a few kinds of bond are examined in naming a mode's motion, so it may also stretch others.", "Polar modes are given at their transverse frequencies, with only the Raman area that is scattered within about 15 cm⁻¹ of those. Their longitudinal and oblique waves scatter at other frequencies, and are left out of the lines, the total and the shares.", "The vibrations are calculated without spin–orbit coupling, which can shift them with such heavy atoms.", "Stability away from Γ wasn't calculated.", "The remaining notes are on the crystal's structure and ground state.", "Without spin–orbit coupling, the gap in r²SCAN+rVV10 of a compound of Pb, Bi or Po can be far wider than the real one, as it is in PbTe and Bi₂Te₃.", "With spin–orbit coupling a gap in r²SCAN+rVV10 is usually too narrow, so it needn't be nearer the real one than the gap without."], "caution": "Some of these results are doubtful; see the notes after them.", "values": {"lines_allowed_by_symmetry": 51, "strongest_line_cm-1": 284, "strongest_line_percent_of_area": 22, "strongest_line_efficiency_1e-9_per_cm_per_sr": 620, "total_efficiency_1e-9_per_cm_per_sr": 2800, "lines": [{"frequency_cm-1": 39, "symmetry": "A1", "area_percent_of_strongest": null, "kinetic_energy_and_motion": "Bi 52%, S 35%"}, {"frequency_cm-1": 42, "symmetry": "A2", "area_percent_of_strongest": null, "kinetic_energy_and_motion": "Bi 94%"}, {"frequency_cm-1": 48, "symmetry": "B2", "area_percent_of_strongest": null, "kinetic_energy_and_motion": "Bi 47%, Ba 40%"}, {"frequency_cm-1": 49, "symmetry": "A1", "area_percent_of_strongest": null, "kinetic_energy_and_motion": "Ba 84%"}, {"frequency_cm-1": 54, "symmetry": "B1", "area_percent_of_strongest": 5, "kinetic_energy_and_motion": "Bi 66%, Ba 28%"}, {"frequency_cm-1": 65, "symmetry": "A2", "area_percent_of_strongest": 9, "kinetic_energy_and_motion": "Ba 86%"}, {"frequency_cm-1": 69, "symmetry": "B2", "area_percent_of_strongest": 2, "kinetic_energy_and_motion": "Ba 43%, S 31%, Bi 21%"}, {"frequency_cm-1": 71, "symmetry": "A2", "area_percent_of_strongest": 5, "kinetic_energy_and_motion": "Ba 88%"}, {"frequency_cm-1": 74, "symmetry": "A1", "area_percent_of_strongest": 6, "kinetic_energy_and_motion": "Ba 53%, Bi 31%"}, {"frequency_cm-1": 75, "symmetry": "B2", "area_percent_of_strongest": 3, "kinetic_energy_and_motion": "Ba 57%, Bi 27%, S 15%"}, {"frequency_cm-1": 84, "symmetry": "B1", "area_percent_of_strongest": 3, "kinetic_energy_and_motion": "Ba 97%"}, {"frequency_cm-1": 88, "symmetry": "A1", "area_percent_of_strongest": 9, "kinetic_energy_and_motion": "S 40%, Ba 40%"}, {"frequency_cm-1": 90, "symmetry": "A1", "area_percent_of_strongest": 14, "kinetic_energy_and_motion": "Ba 40%, S 38%, Bi 16%"}, {"frequency_cm-1": 91, "symmetry": "B2", "area_percent_of_strongest": 4, "kinetic_energy_and_motion": "Ba 63%, S 19%, Bi 16%"}, {"frequency_cm-1": 97, "symmetry": "B2", "area_percent_of_strongest": 3, "kinetic_energy_and_motion": "Ba 64%, S 22%"}, {"frequency_cm-1": 107, "symmetry": "A2", "area_percent_of_strongest": 2, "kinetic_energy_and_motion": "S 67%, Al 24%"}, {"frequency_cm-1": 108, "symmetry": "B1", "area_percent_of_strongest": 5, "kinetic_energy_and_motion": "S 58%, Ba 21%, Al 20%"}, {"frequency_cm-1": 109, "symmetry": "A1", "area_percent_of_strongest": 3, "kinetic_energy_and_motion": "Ba 60%, S 23%"}, {"frequency_cm-1": 116, "symmetry": "B2", "area_percent_of_strongest": 2, "kinetic_energy_and_motion": "S 56%, Bi 19%, Al 17%"}, {"frequency_cm-1": 128, "symmetry": "A1", "area_percent_of_strongest": 1, "kinetic_energy_and_motion": "Ba 50%, S 23%, Bi 18%"}, {"frequency_cm-1": 128, "symmetry": "B2", "area_percent_of_strongest": 3, "kinetic_energy_and_motion": "Ba 60%, S 25%"}, {"frequency_cm-1": 140, "symmetry": "B1", "area_percent_of_strongest": 9, "kinetic_energy_and_motion": "S 84%"}, {"frequency_cm-1": 151, "symmetry": "A2", "area_percent_of_strongest": 17, "kinetic_energy_and_motion": "S 80%"}, {"frequency_cm-1": 169, "symmetry": "A1", "area_percent_of_strongest": 2, "kinetic_energy_and_motion": "S 77%, Bi 16%"}, {"frequency_cm-1": 171, "symmetry": "B2", "area_percent_of_strongest": 1, "kinetic_energy_and_motion": "S 85%"}, {"frequency_cm-1": 176, "symmetry": "A1", "area_percent_of_strongest": 23, "kinetic_energy_and_motion": "S 83%"}, {"frequency_cm-1": 184, "symmetry": "B2", "area_percent_of_strongest": 16, "kinetic_energy_and_motion": "S 83%"}, {"frequency_cm-1": 184, "symmetry": "B1", "area_percent_of_strongest": 5, "kinetic_energy_and_motion": "S 94%"}, {"frequency_cm-1": 185, "symmetry": "A2", "area_percent_of_strongest": 30, "kinetic_energy_and_motion": "S 92%"}, {"frequency_cm-1": 195, "symmetry": "A1", "area_percent_of_strongest": 11, "kinetic_energy_and_motion": "S 85%"}, {"frequency_cm-1": 198, "symmetry": "A2", "area_percent_of_strongest": "<1", "kinetic_energy_and_motion": "S 93%"}, {"frequency_cm-1": 201, "symmetry": "B1", "area_percent_of_strongest": 3, "kinetic_energy_and_motion": "S 88%"}, {"frequency_cm-1": 202, "symmetry": "B2", "area_percent_of_strongest": 6, "kinetic_energy_and_motion": "S 92%"}, {"frequency_cm-1": 215, "symmetry": "A1", "area_percent_of_strongest": 3, "kinetic_energy_and_motion": "S 90%"}, {"frequency_cm-1": 221, "symmetry": "A2", "area_percent_of_strongest": "<1", "kinetic_energy_and_motion": "S 96%"}, {"frequency_cm-1": 222, "symmetry": "B1", "area_percent_of_strongest": 9, "kinetic_energy_and_motion": "S 98%"}, {"frequency_cm-1": 222, "symmetry": "B2", "area_percent_of_strongest": 5, "kinetic_energy_and_motion": "S 92%"}, {"frequency_cm-1": 245, "symmetry": "B2", "area_percent_of_strongest": 18, "kinetic_energy_and_motion": "S 90%"}, {"frequency_cm-1": 245, "symmetry": "A1", "area_percent_of_strongest": 21, "kinetic_energy_and_motion": "S 95%"}, {"frequency_cm-1": 250, "symmetry": "A1", "area_percent_of_strongest": 13, "kinetic_energy_and_motion": "S 98%"}, {"frequency_cm-1": 271, "symmetry": "B2", "area_percent_of_strongest": "<1", "kinetic_energy_and_motion": "S 92%"}, {"frequency_cm-1": 283, "symmetry": "B2", "area_percent_of_strongest": 11, "kinetic_energy_and_motion": "S 94%"}, {"frequency_cm-1": 284, "symmetry": "A1", "area_percent_of_strongest": 100, "kinetic_energy_and_motion": "S 94%"}, {"frequency_cm-1": 298, "symmetry": "A1", "area_percent_of_strongest": 43, "kinetic_energy_and_motion": "S 93%"}, {"frequency_cm-1": 302, "symmetry": "B2", "area_percent_of_strongest": 3, "kinetic_energy_and_motion": "S 94%"}, {"frequency_cm-1": 309, "symmetry": "A2", "area_percent_of_strongest": 2, "kinetic_energy_and_motion": "Al 54%, S 46%; stretches Al–S"}, {"frequency_cm-1": 309, "symmetry": "B1", "area_percent_of_strongest": 2, "kinetic_energy_and_motion": "Al 54%, S 46%; stretches Al–S"}, {"frequency_cm-1": 404, "symmetry": "B2", "area_percent_of_strongest": 3, "kinetic_energy_and_motion": "Al 63%, S 37%; stretches Al–S"}, {"frequency_cm-1": 409, "symmetry": "A1", "area_percent_of_strongest": 13, "kinetic_energy_and_motion": "Al 63%, S 36%; stretches Al–S"}, {"frequency_cm-1": 469, "symmetry": "A1", "area_percent_of_strongest": 2, "kinetic_energy_and_motion": "Al 63%, S 37%; stretches Al–S"}, {"frequency_cm-1": 485, "symmetry": "B2", "area_percent_of_strongest": "<1", "kinetic_energy_and_motion": "Al 62%, S 38%; stretches Al–S"}], "optical_modes_by_where_symmetry_allows_them": {"Raman": "9A2", "Raman and infrared": "17A1 + 8B1 + 17B2"}, "mean_electronic_permittivity": 5.8}, "structure": {"cell": {"a": 4.065, "b": 17.929, "c": 13.096}, "sites": [["Ba", "4a", 0, 0.1133, 0], ["Ba", "4a", 0, 0.1317, 0.3543], ["Bi", "4a", 0, 0.2027, 0.651], ["Al", "4a", 0, 0.4491, 0.2654], ["S", "4a", 0, 0.0264, 0.6791], ["S", "4a", 0, 0.2903, 0.0091], ["S", "4a", 0, 0.3255, 0.3072], ["S", "4a", 0, 0.346, 0.6748], ["S", "4a", 0, 0.4928, 0.9143]], "relaxed_in": "r²SCAN+rVV10", "starting_structure": "a calculated one from the Alexandria database"}, "ground_state": {"method": "r²SCAN+rVV10", "program": "dft", "energy_above_hull_meV_per_atom": 33, "magnetic_order": "none"}, "notes_on_the_results": {"notes": ["Its lines under 50 cm⁻¹ aren't counted among the strongest, in the shares or in the efficiencies. They lie close to the laser's own line, and their areas go nearly as the inverse square of an unsure frequency. As calculated, and in percent of the strongest line above 50 cm⁻¹, those areas are 23 at 39, 32 at 42, 2 at 48 and 8 at 49 cm⁻¹.", "In the vibration at 284 cm⁻¹, with the largest move of an atom taken as 0.1 Å, the first-order changes of length include 0.00 to +0.02 Å for Al–S (2.21 to 2.37 Å long, and changing most at 2.21), −0.11 to −0.03 Å for Bi–S (2.59 to 2.93 Å long, and changing most at 2.59) and −0.01 to +0.04 Å for Ba–S (3.12 to 3.65 Å long, and changing most at 3.19).", "For the three strongest lines above 50 cm⁻¹, the sites with at least 15% of the kinetic energy are: S4 (59%) and S2 (16%) in the A1 line at 284 cm⁻¹; S1 (35%), S3 (28%) and S5 (23%) in the A1 line at 298 cm⁻¹; S4 (91%) in the A2 line at 185 cm⁻¹. An element's sites are numbered in the structure's order.", "With a least direct gap of only 2.55 eV in r²SCAN+rVV10, the Raman strengths are rough, and in our test a gap of 1.2 eV gave ZnO the wrong strongest line. They grow fast as a gap narrows, so any error in the gap shows in them, and a laser of 2.33 eV that is near the real gap, or above it, gives other strengths, by resonance.", "The remaining notes are on the crystal's structure and ground state.", "The crystal lies 33 meV per atom above another structure of this formula, one built by analogy with a form of Ba₂BiGaS₅, in space group Pnma."]}, "run_times": {"this_property": ["r²SCAN+rVV10 finite-difference Γ-point phonons with their ground state (18 atoms, 40 k-points): 4.3 min on 16 vCPUs (Intel Xeon).", "r²SCAN DFPT permittivity and Born charges with their ground state (18 atoms, 40 k-points, further k-points of its own for the field's response): 52 s on 16 vCPUs (Intel Xeon).", "r²SCAN DFPT Raman tensors and χ⁽²⁾ with their ground state (18 atoms, 20 k-points, 160-point k-mesh for the density and further k-points of its own for the field's response): 8.0 min on 16 vCPUs (Intel Xeon).", "Together these used 3.5 vCPU-hours."]}}